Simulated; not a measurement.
{"formula": "Pt3Pb2Se2", "space_group": "Cmcm", "property": "surface energy and work function", "of": {"face": "(1 1 0)", "termination": "Se, with Pb at 0.32 Å beneath it as cut"}, "method": {"name": "r²SCAN on a slab", "program": "dft", "known_error": "In our r²SCAN tests, work functions were 0.2 eV too low on average and up to 0.7 (37 faces of 16 crystals), and five elements' mean surface energies within 21% of measurement; compounds' are untested."}, "notes": ["The surface stress is rough: in our test on one face of a metal, it went from 0.8 to 1.9 N/m with the mesh and the thickness.", "The cut breaks 9.1 Pt–Pb (2.89 Å) bonds per nm², for the two new faces together.", "The slab is bare and stoichiometric. A learned potential (PET-OMat) chose its cut and starting positions, from which r²SCAN relaxed it. A reconstruction may have been missed, and no other thickness was tried.", "The values leave out spin–orbit coupling."], "values": {"surface_energy_J_per_m2": 0.41, "work_function_eV": 4.29, "tensile_surface_stress_averaged_over_directions_N_per_m": 0.4, "outer_atoms_move_out_from_slab_middle_A": {"Se": -0.09}}, "structure": {"cell": {"a": 9.115, "b": 12.601, "c": 5.624}, "sites": [["Pt", "4c", 0, 0.1624, 0.25], ["Pt", "8e", 0.2753, 0, 0], ["Pb", "4c", 0, 0.3825, 0.25], ["Pb", "4c", 0, 0.8924, 0.25], ["Se", "8g", 0.2332, 0.6586, 0.25]], "relaxed_in": "r²SCAN", "starting_structure": "a calculated one from the Open Quantum Materials Database", "slab": {"atoms": 28, "thickness_A": 14.8, "surface_cell": {"a": 5.62, "b": 7.78, "gamma": 90.0}}}, "ground_state": {"method": "r²SCAN", "program": "dft", "energy_above_hull_meV_per_atom": 0, "magnetic_order": "none"}, "run_times": {"this_property": ["The learned potential PET-OMat, first guess at the structure, which DFT may not use (14 atoms): 10 s on 4 vCPUs (Intel Xeon).", "The learned potential PET-OMat, screening and relaxations of candidate slabs, 3 runs (at most 112 atoms): from 44 s (1 face) to 5.6 min (14 faces) on 16 vCPUs, summing to 7.4 min.", "r²SCAN relaxation in a fixed cell, 3 runs (cell with vacuum): from 49 s (28 atoms, 28 k-points, 6 steps) to 2.5 min (42 atoms, 21 k-points, 7 steps) on 16 vCPUs (Intel Xeon), summing to 4.8 min.", "r²SCAN single point, 6 runs: from 47 s (14 atoms, 630 k-points) to 2.7 min (42 atoms, 40 k-points, cell with vacuum) on 16 vCPUs (Intel Xeon), summing to 7.6 min.", "Together these used 5.3 vCPU-hours.", "These runs were for 3 cuts of its faces together."]}}